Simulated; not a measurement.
{"formula": "Rh3PdZn4", "space_group": "I4/mmm", "property": "relaxed structure and formation energy", "method": {"name": "r²SCAN", "program": "dft", "known_error": "On alloys and other crystals with few anions or none in our tests, it missed measured formation enthalpies by 0.05 eV per atom and volumes by 1.5% on average. Its competing phases and elements may have used any of our builds. Put on one zero, their energies agreed within 0.13 meV per atom in nine of ten, but about one magnetic run in fifty ended in another state."}, "notes": ["A learned potential took the relaxation's first steps, and DFT finished it. No distortion of lower symmetry was looked for, except any that an order of spins or orbitals brings, so the crystal may be unstable against one.", "The hull is built from a list of measured and predicted phases of these elements, in the same method. Most of those were relaxed by a learned potential and then loosely by DFT, which in a few left the potential's cell as it was.", "In our tests the cohesive energies of 22 transition metals missed by 0.4 eV per atom on average, and a compound carries its elements' errors in proportion.", "The states at the Fermi level are averaged over about 0.1 eV.", "A label such as Rh1 counts that element's sites, in the structure's order.", "The formation energy is relative to fcc Rh, fcc Pd (ferromagnetic in r²SCAN, unlike the real metal; the moments lower that metal by about 10 meV per Pd atom) and hcp Zn.", "Our list of phases has no other structure of this formula, so none was compared."], "structure": {"cell": {"a": 4.237, "c": 11.954}, "sites": [["Rh", "2a", 0, 0, 0], ["Rh", "4e", 0, 0, 0.2496], ["Pd", "2b", 0, 0, 0.5], ["Zn", "8g", 0, 0.5, 0.1266]], "relaxed_in": "r²SCAN", "before_relaxation": {"source": "a guess, made by putting other elements into another crystal's structure, and relaxing or resizing it with learned potentials", "space_group": "I4/mmm", "cell": {"a": 4.231, "c": 11.982}, "sites": [["Rh", "2a", 0, 0, 0], ["Rh", "4e", 0, 0, 0.2489], ["Pd", "2b", 0, 0, 0.5], ["Zn", "8g", 0, 0.5, 0.1266]]}}, "values": {"formation_energy_eV_per_atom": -0.501, "energy_above_hull_meV_per_atom": 0, "cohesive_energy_eV_per_atom": 3.79, "band_gap_eV": 0.0, "states_at_fermi_level_per_eV_per_atom": 0.36, "unenhanced_sommerfeld_coefficient_mJ_per_K2_per_mol_of_atoms": 0.86, "density_g_per_cm3": 10.47, "volume_Å3_per_atom": 13.41, "magnetic_order": "none", "dimensions_of_bonding": 3, "is_polar": false, "nearest_neighbours_Å": {"Rh–Zn": 2.58, "Pd–Zn": 2.6}, "neighbours": {"Rh1": "8 Zn at 2.60 Å, 2 Rh at 2.98 Å and 4 Pd at 3.00 Å", "Rh2": "8 Zn at 2.58 Å, 5 Rh (1 at 2.98 and 4 at 3.00 Å) and 1 Pd at 2.99 Å", "Pd": "8 Zn at 2.60 Å and 6 Rh (2 at 2.99 and 4 at 3.00 Å)", "Zn": "6 Rh (4 at 2.58 and 2 at 2.60 Å), 2 Pd at 2.60 Å and 6 Zn (1 at 2.95, 4 at 3.00 and 1 at 3.03 Å)"}, "lowest_mixture_of_other_formulas": [{"formula": "Rh5PdZn6", "space_group": "Immm", "share_of_atoms": 0.75, "formation_energy_eV_per_atom": -0.478, "structure_is_by_analogy": true}, {"formula": "RhPdZn2", "space_group": "P4/mmm", "share_of_atoms": 0.25, "formation_energy_eV_per_atom": -0.563, "structure_is_from": "OQMD"}], "energy_above_that_mixture_meV_per_atom": -1}, "notes_on_the_results": {"notes": ["The relaxed crystal is itself among the listed phases, one built by analogy with a form of Mg₄Rh₃Pd.", "No lower state came from starting with parallel spins."]}, "run_times": {"relaxation_and_ground_state": ["The learned potential PET-MAD, first guess at the structure, which DFT may not use (8 atoms): 15 s on 4 vCPUs (AMD EPYC).", "r²SCAN single point, 5 runs (8 atoms): from 10 s (288 k-points, light settings) to 15 s (864 k-points) on 4 vCPUs (AMD EPYC), summing to 60 s.", "r²SCAN relaxation (8 atoms, 400 k-points, 4 steps): 11 s on 4 vCPUs (AMD EPYC).", "r²SCAN single point with band energies (8 atoms, 400 k-points, bands at 184 k-points): 25 s on 4 vCPUs (AMD EPYC).", "Together these used 7.4 vCPU-minutes."]}}